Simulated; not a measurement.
{"formula": "DyS", "space_group": "Fm-3m", "property": "Bader charges", "method": {"name": "r²SCAN, with Bader's analysis of the density", "program": "our DFT code", "known_error": "In our tests on ten compounds of lanthanides with 4f in the core, our DFT code's charge on the lanthanide was 0.03 to 0.08 e higher than VASP's, and no other element's differed by more."}, "notes": ["A Bader charge is not an oxidation state: in a salt it's usually smaller, and in an alloy it also counts how the atoms share the space.", "Our own script averages the atoms' charges, and gives any maximum of the density on a bond between two like atoms of a non-metal or metalloid to those atoms.", "Electrons between the atoms, as in an electride, count as an atom's unless the density has a maximum there.", "The remaining notes are on the crystal's structure and ground state.", "Dy is calculated as trivalent, with its 4f electrons held in the core, so their moment and levels are left out. Its PAW file is pslibrary's, regenerated with an added f projector that was set by agreement with VASP."], "structure": {"cell": {"a": 5.503}, "sites": [["Dy", "4a", 0, 0, 0], ["S", "4b", 0.5, 0.5, 0.5]], "relaxed_in": "r²SCAN", "starting_structure": "a calculated one from the Materials Project"}, "values": {"mean_charges_e": {"Dy": 1.65, "S": -1.65}, "mean_basin_volumes_Å3": {"Dy": 16.2, "S": 25.4}}, "ground_state": {"method": "r²SCAN", "program": "our DFT code", "energy_above_hull_meV_per_atom": 0, "magnetic_order_without_4f_moments": "none"}, "run_times": {"this_property": ["Our DFT code, r²SCAN single point with Bader charges (2 atoms, 17×17×17 k-mesh): 3 s on 4 vCPUs (AMD EPYC)."]}}